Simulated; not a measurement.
{"formula": "Eu2CdP2", "space_group": "Cmc2_1", "property": "Mössbauer parameters", "of": {"nucleus": "151Eu"}, "method": {"name": "r²SCAN+rVV10", "program": "dft", "known_error": "In our tests its isomer shifts missed 26 measured ones by 1.3 mm/s on average, of a range of 14."}, "notes": ["The parameters are for atoms at rest. Velocities are for the γ ray of 21.54 keV. The coupling is eQVzz, for the ground level's tabulated quadrupole moment Q of +903 mb (Stone, IAEA, INDC(NDS)-0833, 2021). A site's number counts its element's sites in the structure's order.", "The isomer shift is against EuF₃, from the density at the nucleus by a straight line that is fitted to the measured shifts of 26 sites. It spreads the shifts of Eu(II) about half as widely again as they are measured. For Eu(III) it has held only in oxides and a fluoride. Beside Cl and Br, r²SCAN left that ion partly divalent, and its shift 4 mm/s too low. We haven't compared this nucleus's calculated couplings with measured ones.", "Spin–orbit coupling is left out, which can move the gradients at and beside Eu. In our tests it moved some heavy elements' by next to nothing, and Bi's in Bi₂Se₃ by over half.", "The gradients are those of the magnetic state, whose order, uneven filling of the orbitals or slight distortion can give a site a gradient or an asymmetry that the structure's symmetry forbids.", "In a metal, Eu that is really trivalent or of intermediate valence can come out too nearly divalent, with a shift that is several mm/s too low.", "The remaining notes are on the crystal's structure and ground state.", "r²SCAN can make the volume of a compound of divalent Eu 5% too small."], "caution": "The crystal's structure or ground state is in some doubt; see the notes after the results.", "values": {"sites": {"Eu1": {"isomer_shift_mm_per_s": -9.0, "quadrupole_coupling_mm_per_s": 8.92, "Vzz_1e21_V_per_m2": 7.1, "asymmetry": 0.01, "Vzz_axis": "at 32° to its shortest bond (to P)"}, "Eu2": {"isomer_shift_mm_per_s": -10.4, "quadrupole_coupling_mm_per_s": 11.93, "Vzz_1e21_V_per_m2": 9.49, "asymmetry": 0.04, "Vzz_axis": "at 89° to its shortest bond (to P)"}}, "mean_isomer_shift_mm_per_s": -9.7}, "structure": {"cell": {"a": 4.253, "b": 16.189, "c": 7.206}, "sites": [["Eu", "4a", 0, 0.037, 0], ["Eu", "4a", 0, 0.2012, 0.3428], ["Cd", "4a", 0, 0.4011, 0.158], ["P", "4a", 0, 0.1787, 0.7553], ["P", "4a", 0, 0.4384, 0.7945]], "relaxed_in": "r²SCAN+rVV10", "starting_structure": "a calculated one, made by putting other elements into a structure from the Materials Project or the Crystallography Open Database and relaxing it with the learned potential PET-OMat"}, "ground_state": {"method": "r²SCAN+rVV10", "program": "dft", "energy_above_hull_meV_per_atom": 0, "magnetic_order": "ferromagnetic"}, "notes_on_the_results": {"notes": ["No hyperfine field is given, since in our tests at Eu and Gd its contact part was 3 to 8 times the whole measured field.", "The remaining notes are on the crystal's structure and ground state.", "r²SCAN puts europium's filled 4f states too high, which often closes a gap, and then makes its magnetic order unreliable. In that functional the crystal's electrons nearly fill whole bands, so the real one may well be a semiconductor.", "r²SCAN+rVV10 can choose the wrong magnetic order in a metal."]}, "run_times": {"this_property": ["r²SCAN+rVV10 single point with electric field gradients, 2 runs (10 atoms, spin-polarised): 4.2 min (750 k-points) and 4.8 min (1,620 k-points) on 16 vCPUs (Intel Xeon)."]}}